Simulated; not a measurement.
{"material": "amorphous Sn₇₉Ge₁₆Ga₅ oxide", "family": "amorphous oxide semiconductors", "design": {"base": "Sn", "second": "Ga", "second_percent": 5, "third": "Ge", "third_percent": 16, "fourth": null, "fourth_percent": 0}, "nominal_atomic_percent": {"Ga": 1.68, "Ge": 5.38, "O": 66.39, "Sn": 26.55}, "method": "One cell of this glass, which learned potentials quenched from the melt and DFT then relaxed. One cell's values scatter about the glass's. Springs kept the hot anions from pairing. So fast a quench leaves more disorder than a real glass has, and the composition may really crystallise or unmix. VASP then calculated the cells in r²SCAN+rVV10 at one k-point, without spin. A cell counts as relaxed if no force is over 0.15 eV/Å. A learned potential proposes how the ions follow a strain or a field, and directions in which it slides are pinned. That can leave one cell's modulus a fifth too high. The moduli are Voigt's averages, an upper bound. Neighbours are counted within 1.32 times the cation's usual distance to its three nearest anions, and their means are over the cations. The mean bond length averages each kind of bond's median. The formation energy is from the elements' crystals and molecules, whose runs had their own cutoff and k-meshes, with no correction. The electrons' responses are plain r²SCAN's. The spectrum is of independent electrons on a finer mesh, with the empty bands raised by HSE06's shift. Tauc's line is fitted where α is 30,000 to 200,000 per cm, and no gap is given where it ends well below the cells' lowest transitions. The index is at 633 nm, from ε∞ in a finite field, with that spectrum's dispersion.", "check_against_measurements": {"summary": "Against measurements on dense films and bulk glasses of oxides and oxynitrides, this method's mean error, and its root-mean-square error in a change, were: density 1% low and 5% (45 cases); Young's modulus 18% low and 21% (29 cases); index 1% high and 3% (34 cases); dielectric constant κ 3% low and 37% (76 cases); Tauc gap 13% low and 23% (31 cases, and 1 with no value). Over amorphous materials of all sorts, they were 1% high and 2% for 50 bond lengths, and 1% high and 13% for 53 coordination numbers. No formation energy or thermal conductivity was compared.", "properties": {"density": {"bar": "met", "least_change_taken_as_resolved": "12%"}, "Young's modulus": {"bar": "missed, with an error in a change of 21% (23% among films), against a bar of 11% and 64% for predicting no change", "least_change_taken_as_resolved": "26%"}, "refractive index": {"bar": "missed, with an error in a change of 4.1% among films, against a bar of 3.5% and 19% for predicting no change", "least_change_taken_as_resolved": "7%"}, "dielectric constant κ": {"bar": "missed, with an error in a change of 37% (45% among films), against a bar of 15% and 90% for predicting no change", "least_change_taken_as_resolved": "57%"}, "mean bond length": {"bar": "missed, with an error in a change of 2.7% among films, against a bar of 2% and 22% for predicting no change", "least_change_taken_as_resolved": "4%"}, "mean coordination number": {"bar": "missed, with an error in a change of 13% (15% among films), against a bar of 10% and 69% for predicting no change", "least_change_taken_as_resolved": "17%"}}}, "atoms_in_the_cell": {"Ga": 2, "Ge": 6, "O": 67, "Sn": 26}, "density_g_per_cm3": 6.117, "youngs_modulus_gpa": 90.586, "mean_coordination": 5.588, "mean_bond_length_angstrom": 2.025, "formation_energy_ev_per_atom": -1.717, "bulk_modulus_gpa": 98.106, "shear_modulus_gpa": 33.647, "failures": [], "structure_from_the_learned_potential": {"cubic_cell_side_angstrom": 10.899, "positions_angstrom": {"Ga": [[6.236, 4.642, 10.022], [10.152, 5.593, 10.301]], "Ge": [[2.514, 3.007, 9.023], [7.72, 7.297, 8.945], [1.997, 10.85, 9.142], [9.096, 10.21, 6.267], [6.061, 6.218, 3.664], [6.267, 10.02, 1.942]], "O": [[5.363, 9.709, 3.621], [9.37, 7.111, 4.31], [9.799, 5.417, 1.16], [4.932, 3.882, 2.449], [0.639, 6.75, 9.907], [2.719, 9.036, 2.316], [6.524, 8.386, 1.39], [3.882, 2.44, 10.498], [3.65, 5.884, 7.655], [8.655, 10.865, 7.858], [10.425, 3.834, 9.671], [5.97, 0.024, 6.642], [4.763, 5.08, 0.137], [9.689, 4.375, 3.429], [6.305, 4.377, 8.28], [10.458, 10.318, 5.096], [1.089, 10.211, 7.684], [0.784, 9.615, 10.024], [9.833, 8.559, 6.893], [4.805, 8.215, 6.71], [8.897, 5.853, 9.015], [0.766, 6.987, 2.979], [1.48, 3.97, 7.761], [2.434, 4.432, 10.108], [9.064, 0.477, 10.621], [1.152, 3.443, 1.337], [6.528, 1.125, 9.115], [8.489, 1.251, 5.722], [1.984, 7.764, 8.057], [2.22, 1.473, 6.24], [10.525, 9.455, 2.221], [10.646, 6.014, 7.004], [4.807, 0.175, 1.662], [3.887, 2.793, 7.889], [4.731, 6.837, 2.597], [3.733, 0.16, 8.503], [7.451, 2.996, 3.549], [7.74, 10.756, 2.568], [3.611, 7.544, 10.635], [3.062, 1.909, 2.307], [5.906, 2.672, 6.272], [2.435, 5.521, 1.836], [10.72, 2.925, 6.104], [0.5, 0.722, 1.199], [2.887, 10.606, 10.754], [1.335, 3.685, 3.929], [9.106, 8.453, 9.559], [4.649, 1.389, 4.539], [3.692, 3.818, 5.454], [7.043, 5.737, 2.29], [6.765, 6.441, 10.235], [7.925, 9.477, 5.28], [5.865, 4.981, 4.94], [7.387, 7.043, 7.221], [10.18, 1.564, 3.488], [3.161, 6.415, 4.784], [1.725, 0.223, 3.726], [8.678, 2.69, 8.253], [3.505, 10.243, 5.52], [7.47, 3.695, 0.086], [1.432, 1.632, 9.252], [8.628, 4.473, 6.09], [6.694, 7.454, 4.624], [1.48, 8.53, 5.203], [6.612, 8.728, 9.038], [9.265, 2.499, 1.3], [6.43, 10.606, 0.143]], "Sn": [[10.072, 4.171, 7.636], [8.906, 6.569, 6.106], [0.477, 5.014, 2.45], [7.765, 10.199, 9.582], [8.965, 2.491, 10.217], [8.228, 4.18, 1.989], [5.333, 7.022, 0.622], [2.79, 7.119, 3.0], [2.639, 6.324, 9.422], [4.756, 0.627, 10.381], [0.05, 8.307, 8.561], [6.004, 9.152, 5.495], [10.683, 8.474, 4.0], [7.274, 1.56, 7.286], [4.916, 4.437, 6.943], [4.227, 1.035, 6.605], [5.462, 3.136, 4.161], [3.388, 3.73, 1.184], [3.034, 7.532, 6.371], [1.133, 1.969, 2.724], [1.792, 3.402, 5.852], [1.504, 10.539, 5.708], [9.443, 0.481, 1.855], [9.174, 2.897, 4.755], [1.367, 9.824, 1.056], [3.729, 0.078, 3.355]]}}, "structure_relaxed_by_dft": {"cubic_cell_side_angstrom": 10.872, "positions_angstrom": {"Ga": [[6.229, 4.588, 10.006], [10.175, 5.54, 10.3]], "Ge": [[2.485, 3.011, 8.997], [7.701, 7.234, 8.962], [1.961, 10.799, 9.093], [9.07, 10.261, 6.22], [6.101, 6.197, 3.675], [6.265, 9.998, 1.944]], "O": [[5.349, 9.647, 3.615], [9.431, 7.038, 4.244], [9.757, 5.414, 1.172], [4.97, 3.836, 2.411], [0.672, 6.705, 9.874], [2.711, 9.02, 2.316], [6.552, 8.35, 1.431], [3.879, 2.428, 10.463], [3.663, 5.877, 7.645], [8.583, 10.838, 7.846], [10.452, 3.788, 9.639], [5.953, 0.012, 6.63], [4.761, 5.069, 0.15], [9.647, 4.378, 3.426], [6.292, 4.365, 8.253], [10.43, 10.323, 5.029], [1.044, 10.193, 7.629], [0.776, 9.537, 9.956], [9.76, 8.606, 6.819], [4.834, 8.098, 6.607], [8.865, 5.732, 9.024], [0.776, 7.007, 2.891], [1.49, 4.038, 7.748], [2.442, 4.426, 10.101], [9.045, 0.446, 10.596], [1.102, 3.457, 1.329], [6.466, 1.116, 9.107], [8.49, 1.263, 5.737], [2.019, 7.776, 8.041], [2.193, 1.495, 6.189], [10.476, 9.428, 2.182], [10.538, 6.179, 7.067], [4.807, 0.201, 1.675], [3.865, 2.79, 7.856], [4.755, 6.843, 2.656], [3.703, 0.139, 8.46], [7.425, 2.987, 3.556], [7.726, 10.755, 2.573], [3.626, 7.531, 10.661], [3.059, 1.947, 2.314], [5.897, 2.661, 6.249], [2.46, 5.484, 1.849], [10.662, 3.016, 6.132], [0.516, 0.717, 1.19], [2.873, 10.58, 10.722], [1.31, 3.706, 3.932], [9.098, 8.374, 9.498], [4.629, 1.355, 4.532], [3.683, 3.797, 5.42], [7.034, 5.719, 2.267], [6.81, 6.373, 10.277], [7.92, 9.494, 5.212], [5.843, 4.966, 4.935], [7.337, 7.034, 7.249], [10.162, 1.581, 3.501], [3.042, 6.348, 4.783], [1.726, 0.226, 3.699], [8.626, 2.716, 8.242], [3.481, 10.191, 5.536], [7.454, 3.617, 0.088], [1.406, 1.623, 9.205], [8.586, 4.548, 6.063], [6.813, 7.384, 4.673], [1.462, 8.511, 5.186], [6.568, 8.657, 9.098], [9.27, 2.482, 1.302], [6.412, 10.553, 0.148]], "Sn": [[9.965, 4.276, 7.642], [8.779, 6.651, 6.018], [0.465, 5.019, 2.462], [7.743, 10.137, 9.563], [8.995, 2.461, 10.187], [8.202, 4.145, 1.976], [5.366, 6.989, 0.657], [2.798, 7.092, 2.986], [2.67, 6.319, 9.415], [4.735, 0.614, 10.347], [0.031, 8.181, 8.441], [6.02, 9.132, 5.474], [10.667, 8.471, 3.963], [7.236, 1.564, 7.297], [4.902, 4.424, 6.917], [4.2, 1.025, 6.593], [5.426, 3.114, 4.148], [3.391, 3.72, 1.173], [3.02, 7.52, 6.339], [1.128, 1.985, 2.708], [1.772, 3.433, 5.853], [1.485, 10.528, 5.68], [9.437, 0.482, 1.87], [9.146, 2.922, 4.759], [1.353, 9.775, 1.015], [3.713, 0.055, 3.338]]}}, "run_times": ["melt and quench on the learned potential PET-MAD-S 1.6 (with VASP's single points, to correct its pressure), 6 runs (98 to 101 atoms): 2,409 to 4,326 s each on 16 vCPUs (AMD EPYC).", "r²SCAN+rVV10 relaxation in VASP, 6 runs (98 to 101 atoms): 467 to 1,932 s each on 16 vCPUs (AMD EPYC, Intel Xeon).", "r²SCAN response to a field in VASP, 4 runs (98 to 99 atoms): 1,951 to 4,296 s each on 16 vCPUs (AMD EPYC).", "r²SCAN+rVV10 force constants in VASP, 4 runs (98 to 99 atoms): 1,065 to 1,535 s each on 16 vCPUs (AMD EPYC, Intel Xeon).", "r²SCAN+rVV10 elastic constants in VASP, 6 runs (98 to 101 atoms): 1,880 to 3,274 s each on 16 vCPUs (AMD EPYC).", "HSE06 levels in VASP, 4 runs (98 to 99 atoms): 173 to 197 s each on 16 vCPUs (Intel Xeon).", "r²SCAN optical spectrum in VASP, 4 runs (98 to 99 atoms): 1,122 to 2,527 s each on 16 vCPUs (AMD EPYC, Intel Xeon)."]}